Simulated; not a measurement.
{"formula": "Ba3GeO5", "space_group": "I4/mcm", "property": "point defect", "of": {"defect": "O vacancy", "site": ["O", "4c", 0, 0, 0]}, "method": {"name": "DD-RSH-CAM supercell at one k-point, with the atoms held where r²SCAN left them after a search in PBEsol, and corrected for its size", "program": "VASP 6.6.1, with our DFT code for the band gap and the permittivities, and pydefect 0.10.1 for the correction", "known_error": "Seven anion vacancies' levels were 0.2 eV from measured ones on average."}, "notes": ["In our tests on nine oxides of Zn, Cd or main-group metals, DD-RSH-CAM's gap was always wider than the measured one, by 0.7 eV on average. So this gap may be too wide, and levels may lie nearer one edge or both than is given.", "The remaining notes are on the crystal's structure and ground state.", "The gap in r²SCAN is typically 20 to 30% too narrow, by our tests."], "caution": "Some of these results are doubtful; see the notes after them.", "structure": {"cell": {"a": 7.319, "c": 11.636}, "sites": [["Ba", "4a", 0, 0, 0.25], ["Ba", "8h", 0.1818, 0.6818, 0], ["Ge", "4b", 0, 0.5, 0.25], ["O", "4c", 0, 0, 0], ["O", "16l", 0.1348, 0.6348, 0.3424]], "relaxed_in": "r²SCAN", "starting_structure": "a calculated one from the Materials Project"}, "values": {"host_band_gap_eV": 6.0, "stable_charges": [2, 1, 0], "further_charges_may_be_stable": true, "transition_levels": [{"charges": "+2/+1", "above_valence_band_eV": 3.69, "below_conduction_band_eV": 2.31}, {"charges": "+1/0", "above_valence_band_eV": 4.91, "below_conduction_band_eV": 1.09}]}, "ground_state": {"method": "r²SCAN", "program": "our DFT code", "energy_above_hull_meV_per_atom": 0, "magnetic_order": "none"}, "notes_on_the_results": {"notes": ["The perfect crystal gains by a distortion that a defect or a carrier set off in another calculation, so it is probably unstable at 0 K, and these numbers are for the undistorted form.", "Charges from +2 to 0 were calculated, in a supercell of 72 atoms whose images lie 10.4 Å apart. There, at one mean-value k-point, away from Γ, VASP relaxed seven defect structures with PBEsol, and then, with r²SCAN, the best at each charge that the defect held. A relaxation stops, often at its first step in the second functional, once it is predicted to gain under 4 meV more in the first or 8 meV in the second, and that gain is counted. One that runs out of steps may have up to 50 meV left. The size correction (after Kumagai and Oba) uses a static permittivity taken as 21 to over 200 by axis. In our DFT code's perturbation theory with r²SCAN a polar vibration is imaginary, at 37i cm⁻¹, so the crystal has no static permittivity of its own, and that vibration is taken as real and very soft. Of two sites it is on the one that is lowest at a charge of +2, by 2.75 eV in PBEsol. Its other charges were started only there, and on another site its levels may differ.", "VASP then ran DD-RSH-CAM on three of the defect's structures and on the perfect cell, with the atoms held. Those are the states that were stable in r²SCAN or might become so, and the hybrid hasn't tested any other charge. The valence-band top is the perfect cell's highest level, moved by r²SCAN's step from its k-point to the true top, and the gap of 6.0 eV is DD-RSH-CAM's by our DFT code. DD-RSH-CAM's share of exact exchange falls from 100% at short range to 27% at long range, which is the inverse of the crystal's electronic permittivity, and is half way between at 0.3 Å.", "As the Fermi level rises through the gap, the defect's charge seems to go from +2 to +1, then 0. (+2/+1) lies 3.69 eV above the valence-band top and 2.31 eV below the conduction-band bottom. (+1/0) lies 4.91 eV above the valence-band top and 1.09 eV below the conduction-band bottom. No negative state was found to be stable in the gap.", "Counting from the valence-band top, the study from r²SCAN's energies, in HSE06's gap of 4.6 eV, has (+2/+1) at 2.74 eV; (+1/0) at 3.95 eV. That puts (+2/+1) 1.81 eV and (+1/0) 0.60 eV below HSE06's conduction-band bottom.", "At a charge of +2, its 6 nearest Ba (at first 2.68 to 2.91 Å away) move about 0.15 Å outwards. At a charge of +1, with one unpaired electron and 81% of the atoms' spin on six Ba, its 6 nearest Ba (at first 2.68 to 2.91 Å away) move about 0.1 Å outwards. At a charge of 0, its 6 nearest Ba (at first 2.68 to 2.91 Å away) move about 0.05 Å outwards.", "No run was made at a negative charge, since the search stops where PBEsol shows no level of the defect's own for more electrons, so such a state isn't ruled out.", "The study in r²SCAN has these doubts, which the hybrid hasn't tested. A separate search, for the crystal's neutral vacancies, which our DFT code relaxed from a learned potential's guesses, found this defect lower, with a formation energy at the valence-band top of 0.24 eV at a charge of 0, though perhaps on another site. So a stable charge or a level may be missing or wrong here.", "Another form of this crystal is 2 meV per atom lower, so this one may be unstable to a distortion that this supercell can't hold."]}, "run_times": {"this_property": ["Our DFT code, r²SCAN DFPT permittivity and Born charges with their ground state (18 atoms, 32 k-points, further k-points of its own for the field's response): 14 s on 16 vCPUs (AMD EPYC).", "Our DFT code, RPA@r²SCAN dielectric matrix at one q-point with its ground state (18 atoms, 4 k-points, 1,300 empty bands, 150 eV screening cutoff): 40 s on 16 vCPUs (AMD EPYC).", "Our DFT code, DD-RSH-CAM single point (18 atoms, 16 k-points): 31 s on 16 vCPUs (Intel Xeon).", "Our DFT code, DD-RSH-CAM's screened stand-in single point with band energies (18 atoms, 16 k-points, bands at 1 k-point): 53 s on 16 vCPUs (AMD EPYC).", "Our DFT code, r²SCAN single point (18 atoms, 32 k-points): 11 s on 4 vCPUs (AMD EPYC).", "Our DFT code, HSE06 single point with band energies (18 atoms, 16 k-points, bands at 1 k-point): 38 s on 16 vCPUs (AMD EPYC).", "Our DFT code, r²SCAN single point with band energies (18 atoms, 75 k-points, bands at 4 k-points): 13 s on 4 vCPUs (AMD EPYC).", "Our DFT code, r²SCAN DFPT Γ-point phonons, permittivity and Born charges with their ground state (18 atoms, 32 k-points, further k-points of its own for the field's response): 40 s on 16 vCPUs (AMD EPYC).", "pydefect, finite-size charge corrections, 9 runs: 2 to 4 s each on 4 vCPUs, summing to 27 s.", "Its runs, timed or not, include those on the perfect crystal, and the semilocal search for the defect's structures."]}}